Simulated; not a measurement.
{"formula": "Ir5BeGa4", "space_group": "P4/mmm", "property": "Bader charges", "method": {"name": "r²SCAN, with Bader's analysis of the density", "program": "our DFT code", "known_error": "In our tests on over 100 crystals, our DFT code's and VASP's mean charges of an element differed by 0.01 e in the median, and by about 0.3 e at most, in perchlorates, where our DFT code's match a calculation with all the electrons."}, "notes": ["Sites are numbered by element in the order of the structure's list, and are given only where an element's atoms differ by 0.05 e or more.", "A Bader charge is not an oxidation state: in a salt it's usually smaller, and in an alloy it also counts how the atoms share the space.", "Our own script averages the atoms' charges, and gives any maximum of the density on a bond between two like atoms of a non-metal or metalloid to those atoms.", "Electrons between the atoms, as in an electride, count as an atom's unless the density has a maximum there.", "The values leave out spin–orbit coupling."], "values": {"mean_charges_e": {"Ir": -1.04, "Be": 1.62, "Ga": 0.9}, "charges_of_unlike_sites_e": {"Ir1": -0.88, "Ir2": -0.89, "Ir3": -1.28}, "mean_basin_volumes_Å3": {"Ir": 18.5, "Be": 2.1, "Ga": 9.5}}, "structure": {"cell": {"a": 2.979, "c": 14.926}, "sites": [["Ir", "1a", 0, 0, 0], ["Ir", "2g", 0, 0, 0.2047], ["Ir", "2g", 0, 0, 0.4087], ["Be", "1d", 0.5, 0.5, 0.5], ["Ga", "2h", 0.5, 0.5, 0.1034], ["Ga", "2h", 0.5, 0.5, 0.311]], "relaxed_in": "r²SCAN", "starting_structure": "a calculated one from the Alexandria database"}, "ground_state": {"method": "r²SCAN", "program": "our DFT code", "energy_above_hull_meV_per_atom": 2, "magnetic_order": "none"}, "run_times": {"this_property": ["Our DFT code, r²SCAN single point with Bader charges (10 atoms, 676 k-points): 32 s on 4 vCPUs (Intel Xeon)."]}}